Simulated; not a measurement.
{"material": "amorphous Ti₀.₆B₀.₄O₁.₈ on GaN", "family": "amorphous insulators on GaN and silicon carbide", "design": {"channel": "GaN", "host": "Ti", "guest": "B", "share": 0.4, "nitrogen": 0}, "what": "one periodic stack of amorphous Ti₀.₆B₀.₄O₁.₈ and GaN(0001), with two interfaces", "formula": "Ga120Ti24B16H18N120O81", "method": "Quenched from the melt with the learned potential PET-MAD, and partly relaxed in r²SCAN with the channel's inner planes held. The barriers use this stack's line-up, HSE06 edges for the channel, and dielectric-dependent PBE0 edges for the vibrating glass. The channel is two mirrored halves, whose backs are capped with hydrogen and face each other across a gap.", "check_against_measurements": {"summary": "Barriers for holes were compared with 18 photoemission values from three groups, mostly of simple oxides on GaN. A change of insulator within one group's values was 0.63 eV off, against 1.03 eV for predicting no change, but among the metal oxides alone it was hardly better than predicting no change. Barriers for electrons failed the same check (1.6 eV off, no better than no change), and oxynitrides, the interface's own dipole and the other properties are unchecked.", "properties": {"barrier for holes": {"bar": "missed, with an error in a change of 0.63 eV, where 0.5 was allowed and predicting no change gives 1.03", "least_change_taken_as_resolved": "0.65 eV"}}, "failed": {"barrier for electrons": "an error in a change of 1.63 eV, against a bar of 0.50 and 1.60 for predicting no change"}}, "known_limit": "Against 12 measured cases on GaN and SiC, ten of this method's conduction edges were within about 0.8 eV, as often high as low. MgO's was about 3 eV too low, and that of an oxide of Al and Ti 1.5 eV too high. So a change in the barrier for electrons between insulators was no better than predicting none.", "caveats": ["By our own rule, a cell is partly crystallised if its cations' strongest Bragg peak is over half a perfect crystal's. Glassy ones have 0.15 to 0.4 of it, and some lie between.", "The hybrid's gaps of these glasses can miss those of real films by about 2 eV either way. Silica's is 9.9 eV against a measured 8.9 (Afanas'ev and Stesmans, 2000), and MgO's barriers on GaN are 2.3 eV for holes and 0.1 for electrons, against a measured 1.2 and 2.8 (Supardan and colleagues, 2019)."], "against_photoemission": "This very pair wasn't compared. In the check's TiO₂ on GaN, the insulator's conduction edge over the channel's valence edge is 0.53 eV above one group's measured value, and the barrier for holes is 0.34 eV above one group's measured value. This design may miss by another amount.", "quench_ps": 13.8, "partly_crystallised": false, "strongest_bragg_peak_of_the_cations": 0.224, "barriers_ev": {"electrons": 1.515, "holes": 0.969}, "r2scan_gap_at_one_k_point_ev": 2.298, "largest_force_left_ev_angstrom": 0.258, "structure_from_learned_potential": {"lattice_angstrom": [[9.567, 5.524, 0.0], [-9.567, 5.524, 0.0], [0.0, 0.0, 47.097]], "sites_fractional": [["Ga", 0.9991, 0.502, 0.597], ["Ga", 0.1694, 0.8361, 0.5965], ["Ga", 0.988, 0.986, 0.5963], ["Ga", 0.1708, 0.3345, 0.5967], ["Ga", 0.3338, 0.6706, 0.596], ["Ga", 0.3297, 0.1671, 0.5922], ["Ga", 0.5007, 0.5016, 0.5954], ["Ga", 0.6576, 0.8286, 0.5985], ["Ga", 0.5023, 0.0068, 0.5954], ["Ga", 0.6637, 0.3339, 0.5904], ["Ga", 0.8303, 0.6632, 0.5939], ["Ga", 0.832, 0.1685, 0.5952], ["N", 0.1663, 0.6687, 0.5829], ["N", 0.3339, 0.0022, 0.5815], ["N", 0.156, 0.159, 0.5828], ["N", 0.3345, 0.5026, 0.5821], ["N", 0.4995, 0.8395, 0.5822], ["N", 0.4947, 0.3344, 0.5799], ["N", 0.6648, 0.6671, 0.5821], ["N", 0.826, 0.9969, 0.5836], ["N", 0.6669, 0.1673, 0.5802], ["N", 0.8351, 0.5007, 0.5808], ["N", 0.0008, 0.8283, 0.5817], ["N", 0.0037, 0.3354, 0.5837], ["Ga", 0.1669, 0.6672, 0.5413], ["Ga", 0.3336, 0.9996, 0.5402], ["Ga", 0.164, 0.1654, 0.5408], ["Ga", 0.3336, 0.5006, 0.5409], ["Ga", 0.5004, 0.8343, 0.5411], ["Ga", 0.499, 0.3341, 0.5392], ["Ga", 0.666, 0.667, 0.5407], ["Ga", 0.8316, 0.9989, 0.5415], ["Ga", 0.6664, 0.1655, 0.5396], ["Ga", 0.8351, 0.5011, 0.5399], ["Ga", 0.001, 0.833, 0.5405], ["Ga", 0.001, 0.3341, 0.5414], ["N", 0.0, 0.5, 0.527], ["N", 0.1667, 0.8333, 0.527], ["N", 0.0, 0.0, 0.527], ["N", 0.1667, 0.3333, 0.527], ["N", 0.3333, 0.6667, 0.527], ["N", 0.3333, 0.1667, 0.527], ["N", 0.5, 0.5, 0.527], ["N", 0.6667, 0.8333, 0.527], ["N", 0.5, 0.0, 0.527], ["N", 0.6667, 0.3333, 0.527], ["N", 0.8333, 0.6667, 0.527], ["N", 0.8333, 0.1667, 0.527], ["Ga", 0.0, 0.5, 0.4855], ["Ga", 0.1667, 0.8333, 0.4855], ["Ga", 0.0, 0.0, 0.4855], ["Ga", 0.1667, 0.3333, 0.4855], ["Ga", 0.3333, 0.6667, 0.4855], ["Ga", 0.3333, 0.1667, 0.4855], ["Ga", 0.5, 0.5, 0.4855], ["Ga", 0.6667, 0.8333, 0.4855], ["Ga", 0.5, 0.0, 0.4855], ["Ga", 0.6667, 0.3333, 0.4855], ["Ga", 0.8333, 0.6667, 0.4855], ["Ga", 0.8333, 0.1667, 0.4855], ["N", 0.1667, 0.6667, 0.4719], ["N", 0.3333, 1.0, 0.4719], ["N", 0.1667, 0.1667, 0.4719], ["N", 0.3333, 0.5, 0.4719], ["N", 0.5, 0.8333, 0.4719], ["N", 0.5, 0.3333, 0.4719], ["N", 0.6667, 0.6667, 0.4719], ["N", 0.8333, 1.0, 0.4719], ["N", 0.6667, 0.1667, 0.4719], ["N", 0.8333, 0.5, 0.4719], ["N", 0.0, 0.8333, 0.4719], ["N", 1.0, 0.3333, 0.4719], ["Ga", 0.1667, 0.6667, 0.4303], ["Ga", 0.3333, 1.0, 0.4303], ["Ga", 0.1667, 0.1667, 0.4303], ["Ga", 0.3333, 0.5, 0.4303], ["Ga", 0.5, 0.8333, 0.4303], ["Ga", 0.5, 0.3333, 0.4303], ["Ga", 0.6667, 0.6667, 0.4303], ["Ga", 0.8333, 1.0, 0.4303], ["Ga", 0.6667, 0.1667, 0.4303], ["Ga", 0.8333, 0.5, 0.4303], ["Ga", 0.0, 0.8333, 0.4303], ["Ga", 1.0, 0.3333, 0.4303], ["N", 0.0, 0.5, 0.4167], ["N", 0.1667, 0.8333, 0.4167], ["N", 0.0, 0.0, 0.4167], ["N", 0.1667, 0.3333, 0.4167], ["N", 0.3333, 0.6667, 0.4167], ["N", 0.3333, 0.1667, 0.4167], ["N", 0.5, 0.5, 0.4167], ["N", 0.6667, 0.8333, 0.4167], ["N", 0.5, 0.0, 0.4167], ["N", 0.6667, 0.3333, 0.4167], ["N", 0.8333, 0.6667, 0.4167], ["N", 0.8333, 0.1667, 0.4167], ["Ga", 0.0, 0.5, 0.3752], ["Ga", 0.1667, 0.8333, 0.3752], ["Ga", 0.0, 0.0, 0.3752], ["Ga", 0.1667, 0.3333, 0.3752], ["Ga", 0.3333, 0.6667, 0.3752], ["Ga", 0.3333, 0.1667, 0.3752], ["Ga", 0.5, 0.5, 0.3752], ["Ga", 0.6667, 0.8333, 0.3752], ["Ga", 0.5, 0.0, 0.3752], ["Ga", 0.6667, 0.3333, 0.3752], ["Ga", 0.8333, 0.6667, 0.3752], ["Ga", 0.8333, 0.1667, 0.3752], ["N", 0.1667, 0.6667, 0.3616], ["N", 0.3333, 1.0, 0.3616], ["N", 0.1667, 0.1667, 0.3616], ["N", 0.3333, 0.5, 0.3616], ["N", 0.5, 0.8333, 0.3616], ["N", 0.5, 0.3333, 0.3616], ["N", 0.6667, 0.6667, 0.3616], ["N", 0.8333, 1.0, 0.3616], ["N", 0.6667, 0.1667, 0.3616], ["N", 0.8333, 0.5, 0.3616], ["N", 0.0, 0.8333, 0.3616], ["N", 1.0, 0.3333, 0.3616], ["H", 0.3333, 1.0, 0.3399], ["H", 0.1667, 0.1667, 0.3399], ["H", 0.3333, 0.5, 0.3399], ["H", 0.5, 0.8333, 0.3399], ["H", 0.6667, 0.6667, 0.3399], ["H", 0.6667, 0.1667, 0.3399], ["H", 0.8333, 0.5, 0.3399], ["H", 0.0, 0.8333, 0.3399], ["H", 1.0, 0.3333, 0.3399], ["Ga", 0.9884, 0.4917, 0.9978], ["Ga", 0.1606, 0.8366, 0.0017], ["Ga", 0.9985, 0.999, 0.0066], ["Ga", 0.1614, 0.3346, 0.9995], ["Ga", 0.3276, 0.6664, 0.9999], ["Ga", 0.3325, 0.1682, 0.0026], ["Ga", 0.4903, 0.4962, 0.003], ["Ga", 0.6616, 0.828, 0.9997], ["Ga", 0.4931, 0.0022, 0.9964], ["Ga", 0.6603, 0.341, 0.9987], ["Ga", 0.8377, 0.6651, 0.9987], ["Ga", 0.8115, 0.1545, 0.9989], ["N", 0.1566, 0.6637, 0.0117], ["N", 0.3305, 0.9981, 0.0152], ["N", 0.1627, 0.1683, 0.0139], ["N", 0.3258, 0.501, 0.0153], ["N", 0.497, 0.8361, 0.0122], ["N", 0.4966, 0.3345, 0.0154], ["N", 0.6667, 0.664, 0.012], ["N", 0.8286, 0.9968, 0.0131], ["N", 0.6552, 0.1711, 0.0125], ["N", 0.8292, 0.4984, 0.0141], ["N", 0.9926, 0.8316, 0.0158], ["N", 0.9866, 0.3229, 0.012], ["Ga", 0.1649, 0.6655, 0.0543], ["Ga", 0.3342, 0.9996, 0.0555], ["Ga", 0.1678, 0.1687, 0.0559], ["Ga", 0.3322, 0.5003, 0.0558], ["Ga", 0.499, 0.8344, 0.0542], ["Ga", 0.5009, 0.3335, 0.0559], ["Ga", 0.6678, 0.6666, 0.0545], ["Ga", 0.8315, 0.0001, 0.0556], ["Ga", 0.6641, 0.1675, 0.0542], ["Ga", 0.8329, 0.4993, 0.0548], ["Ga", 0.999, 0.8316, 0.0566], ["Ga", 0.9979, 0.3321, 0.054], ["N", 0.0, 0.5, 0.0687], ["N", 0.1667, 0.8333, 0.0687], ["N", 0.0, 0.0, 0.0687], ["N", 0.1667, 0.3333, 0.0687], ["N", 0.3333, 0.6667, 0.0687], ["N", 0.3333, 0.1667, 0.0687], ["N", 0.5, 0.5, 0.0687], ["N", 0.6667, 0.8333, 0.0687], ["N", 0.5, 0.0, 0.0687], ["N", 0.6667, 0.3333, 0.0687], ["N", 0.8333, 0.6667, 0.0687], ["N", 0.8333, 0.1667, 0.0687], ["Ga", 0.0, 0.5, 0.1103], ["Ga", 0.1667, 0.8333, 0.1103], ["Ga", 0.0, 0.0, 0.1103], ["Ga", 0.1667, 0.3333, 0.1103], ["Ga", 0.3333, 0.6667, 0.1103], ["Ga", 0.3333, 0.1667, 0.1103], ["Ga", 0.5, 0.5, 0.1103], ["Ga", 0.6667, 0.8333, 0.1103], ["Ga", 0.5, 0.0, 0.1103], ["Ga", 0.6667, 0.3333, 0.1103], ["Ga", 0.8333, 0.6667, 0.1103], ["Ga", 0.8333, 0.1667, 0.1103], ["N", 0.1667, 0.6667, 0.1239], ["N", 0.3333, 1.0, 0.1239], ["N", 0.1667, 0.1667, 0.1239], ["N", 0.3333, 0.5, 0.1239], ["N", 0.5, 0.8333, 0.1239], ["N", 0.5, 0.3333, 0.1239], ["N", 0.6667, 0.6667, 0.1239], ["N", 0.8333, 1.0, 0.1239], ["N", 0.6667, 0.1667, 0.1239], ["N", 0.8333, 0.5, 0.1239], ["N", 0.0, 0.8333, 0.1239], ["N", 1.0, 0.3333, 0.1239], ["Ga", 0.1667, 0.6667, 0.1654], ["Ga", 0.3333, 1.0, 0.1654], ["Ga", 0.1667, 0.1667, 0.1654], ["Ga", 0.3333, 0.5, 0.1654], ["Ga", 0.5, 0.8333, 0.1654], ["Ga", 0.5, 0.3333, 0.1654], ["Ga", 0.6667, 0.6667, 0.1654], ["Ga", 0.8333, 1.0, 0.1654], ["Ga", 0.6667, 0.1667, 0.1654], ["Ga", 0.8333, 0.5, 0.1654], ["Ga", 0.0, 0.8333, 0.1654], ["Ga", 1.0, 0.3333, 0.1654], ["N", 0.0, 0.5, 0.179], ["N", 0.1667, 0.8333, 0.179], ["N", 0.0, 0.0, 0.179], ["N", 0.1667, 0.3333, 0.179], ["N", 0.3333, 0.6667, 0.179], ["N", 0.3333, 0.1667, 0.179], ["N", 0.5, 0.5, 0.179], ["N", 0.6667, 0.8333, 0.179], ["N", 0.5, 0.0, 0.179], ["N", 0.6667, 0.3333, 0.179], ["N", 0.8333, 0.6667, 0.179], ["N", 0.8333, 0.1667, 0.179], ["Ga", 0.0, 0.5, 0.2206], ["Ga", 0.1667, 0.8333, 0.2206], ["Ga", 0.0, 0.0, 0.2206], ["Ga", 0.1667, 0.3333, 0.2206], ["Ga", 0.3333, 0.6667, 0.2206], ["Ga", 0.3333, 0.1667, 0.2206], ["Ga", 0.5, 0.5, 0.2206], ["Ga", 0.6667, 0.8333, 0.2206], ["Ga", 0.5, 0.0, 0.2206], ["Ga", 0.6667, 0.3333, 0.2206], ["Ga", 0.8333, 0.6667, 0.2206], ["Ga", 0.8333, 0.1667, 0.2206], ["N", 0.1667, 0.6667, 0.2342], ["N", 0.3333, 1.0, 0.2342], ["N", 0.1667, 0.1667, 0.2342], ["N", 0.3333, 0.5, 0.2342], ["N", 0.5, 0.8333, 0.2342], ["N", 0.5, 0.3333, 0.2342], ["N", 0.6667, 0.6667, 0.2342], ["N", 0.8333, 1.0, 0.2342], ["N", 0.6667, 0.1667, 0.2342], ["N", 0.8333, 0.5, 0.2342], ["N", 0.0, 0.8333, 0.2342], ["N", 1.0, 0.3333, 0.2342], ["H", 0.3333, 1.0, 0.2558], ["H", 0.1667, 0.1667, 0.2558], ["H", 0.3333, 0.5, 0.2558], ["H", 0.5, 0.8333, 0.2558], ["H", 0.6667, 0.6667, 0.2558], ["H", 0.6667, 0.1667, 0.2558], ["H", 0.8333, 0.5, 0.2558], ["H", 0.0, 0.8333, 0.2558], ["H", 1.0, 0.3333, 0.2558], ["O", 0.2064, 0.8945, 0.6348], ["Ti", 0.0438, 0.8842, 0.7019], ["O", 0.9022, 0.695, 0.8583], ["O", 0.4556, 0.7451, 0.7861], ["O", 0.9303, 0.9514, 0.8361], ["O", 0.8262, 0.7718, 0.783], ["O", 0.1764, 0.3595, 0.9616], ["O", 0.0141, 0.5287, 0.6351], ["O", 0.9243, 0.9062, 0.6316], ["O", 0.0949, 0.0606, 0.6887], ["O", 0.1324, 0.7856, 0.7084], ["O", 0.5094, 0.0924, 0.8969], ["O", 0.611, 0.3696, 0.7939], ["B", 0.1317, 0.7098, 0.8967], ["O", 0.6337, 0.6484, 0.8204], ["Ti", 0.6423, 0.254, 0.8807], ["O", 0.2086, 0.5419, 0.7853], ["O", 0.8216, 0.4242, 0.6681], ["Ti", 0.646, 0.7335, 0.7855], ["O", 0.6011, 0.7713, 0.6352], ["O", 0.2691, 0.7852, 0.9044], ["Ti", 0.313, 0.5083, 0.9427], ["O", 0.6569, 0.8256, 0.9596], ["O", 0.3456, 0.1643, 0.9647], ["Ti", 0.4174, 0.4882, 0.7421], ["Ti", 0.0715, 0.3338, 0.7836], ["B", 0.3619, 0.646, 0.6953], ["O", 0.9067, 0.4921, 0.8444], ["O", 0.5582, 0.2985, 0.6771], ["O", 0.7456, 0.2096, 0.8582], ["O", 0.3807, 0.3501, 0.8334], ["B", 0.2269, 0.0649, 0.7742], ["B", 0.4102, 0.2725, 0.8516], ["O", 0.6878, 0.0536, 0.9673], ["B", 0.9665, 0.618, 0.8573], ["O", 0.9334, 0.4398, 0.9603], ["O", 0.0193, 0.3202, 0.8205], ["Ti", 0.7251, 0.7316, 0.7108], ["O", 0.7026, 0.8633, 0.6941], ["B", 0.8901, 0.7879, 0.6457], ["O", 0.6078, 0.666, 0.7418], ["Ti", 0.0304, 0.8428, 0.9346], ["O", 0.3515, 0.6832, 0.634], ["B", 0.1829, 0.2192, 0.7432], ["O", 0.0237, 0.3443, 0.8805], ["O", 0.5548, 0.2067, 0.7379], ["Ti", 0.5472, 0.2022, 0.777], ["Ti", 0.2425, 0.1452, 0.8992], ["O", 0.1548, 0.9209, 0.9675], ["Ti", 0.4579, 0.2179, 0.7088], ["O", 0.3042, 0.1539, 0.8639], ["Ti", 0.9318, 0.9492, 0.7974], ["O", 0.3383, 0.1961, 0.6337], ["O", 0.5637, 0.9128, 0.9267], ["Ti", 0.5368, 0.4641, 0.812], ["O", 0.7477, 0.8102, 0.8886], ["O", 0.1079, 0.2284, 0.7213], ["O", 0.1129, 0.9866, 0.7899], ["O", 0.9012, 0.8316, 0.7262], ["B", 0.0459, 0.1434, 0.6983], ["O", 0.4251, 0.3578, 0.7213], ["O", 0.3272, 0.655, 0.9613], ["O", 0.4568, 0.6602, 0.6754], ["Ti", 0.9089, 0.8565, 0.8685], ["B", 0.131, 0.3529, 0.8963], ["O", 0.0525, 0.9409, 0.8945], ["B", 0.9651, 0.5099, 0.6617], ["O", 0.6573, 0.3422, 0.6285], ["O", 0.6644, 0.3967, 0.9604], ["O", 0.5071, 0.0594, 0.6347], ["O", 0.4855, 0.4481, 0.6356], ["O", 0.9783, 0.1288, 0.7814], ["Ti", 0.3458, 0.0423, 0.6512], ["O", 0.0243, 0.6808, 0.9164], ["O", 0.0974, 0.6669, 0.8695], ["Ti", 0.5387, 0.4337, 0.9355], ["O", 0.4148, 0.2974, 0.9127], ["B", 0.6401, 0.9367, 0.9507], ["O", 0.5032, 0.5892, 0.9218], ["O", 0.2088, 0.1097, 0.7468], ["O", 0.2188, 0.4759, 0.909], ["O", 0.1451, 0.236, 0.8993], ["Ti", 0.9266, 0.3388, 0.8499], ["B", 0.1576, 0.6902, 0.6954], ["Ti", 0.6724, 0.4726, 0.6588], ["O", 0.3988, 0.9769, 0.9593], ["O", 0.8865, 0.8638, 0.9394], ["O", 0.3576, 0.1001, 0.783], ["B", 0.2948, 0.0292, 0.9549], ["O", 0.2924, 0.7185, 0.6939], ["B", 0.3508, 0.3317, 0.6364], ["O", 0.8083, 0.6516, 0.6339], ["Ti", 0.4153, 0.9416, 0.9193], ["O", 0.933, 0.1451, 0.6873], ["O", 0.9209, 0.3086, 0.7669], ["Ti", 0.6949, 0.224, 0.6529], ["Ti", 0.8454, 0.502, 0.9384], ["O", 0.2352, 0.3329, 0.7615], ["O", 0.4765, 0.5155, 0.7809], ["O", 0.9317, 0.785, 0.6728], ["Ti", 0.7907, 0.1082, 0.7732], ["O", 0.2574, 0.008, 0.9248], ["O", 0.549, 0.3161, 0.8565], ["Ti", 0.7551, 0.0448, 0.6998], ["O", 0.3349, 0.0531, 0.6894], ["O", 0.4482, 0.4605, 0.9651], ["B", 0.3316, 0.6452, 0.7862], ["O", 0.9178, 0.6729, 0.9635], ["O", 0.6525, 0.1128, 0.6844], ["B", 0.4707, 0.7081, 0.6473], ["O", 0.7369, 0.9305, 0.7911], ["O", 0.7432, 0.0528, 0.7377], ["O", 0.7619, 0.3809, 0.9067], ["O", 0.0495, 0.5703, 0.6845], ["O", 0.7219, 0.587, 0.9245], ["O", 0.6519, 0.131, 0.7891], ["O", 0.6757, 0.5774, 0.6878], ["Ti", 0.6895, 0.7341, 0.9229], ["O", 0.2343, 0.3393, 0.6336], ["O", 0.3462, 0.5675, 0.7194], ["O", 0.8072, 0.1878, 0.6334]]}, "structure_after_r2scan": {"lattice_angstrom": [[9.567, 5.524, 0.0], [-9.567, 5.524, 0.0], [0.0, 0.0, 47.097]], "sites_fractional": [["Ga", 0.001, 0.5015, 0.5965], ["Ga", 0.1725, 0.8364, 0.5974], ["Ga", 0.9895, 0.9851, 0.5968], ["Ga", 0.1736, 0.3338, 0.597], ["Ga", 0.3355, 0.6697, 0.5967], ["Ga", 0.3315, 0.1655, 0.5929], ["Ga", 0.5032, 0.5006, 0.5956], ["Ga", 0.6587, 0.8271, 0.5986], ["Ga", 0.5052, 0.0066, 0.5958], ["Ga", 0.6662, 0.3328, 0.5905], ["Ga", 0.8333, 0.6629, 0.5947], ["Ga", 0.8349, 0.168, 0.5952], ["N", 0.1692, 0.6693, 0.5831], ["N", 0.3367, 0.002, 0.5818], ["N", 0.1581, 0.1578, 0.5831], ["N", 0.3373, 0.5025, 0.5824], ["N", 0.5009, 0.8385, 0.5825], ["N", 0.4964, 0.3331, 0.5802], ["N", 0.6675, 0.6663, 0.5824], ["N", 0.8278, 0.9954, 0.5837], ["N", 0.6695, 0.1665, 0.5803], ["N", 0.8368, 0.5009, 0.5807], ["N", 0.0034, 0.8281, 0.5821], ["N", 0.0066, 0.3352, 0.5836], ["Ga", 0.1675, 0.6677, 0.5415], ["Ga", 0.3339, 0.9995, 0.5405], ["Ga", 0.1643, 0.1652, 0.5411], ["Ga", 0.334, 0.5008, 0.5411], ["Ga", 0.5004, 0.8342, 0.5412], ["Ga", 0.4991, 0.3339, 0.5395], ["Ga", 0.6664, 0.6669, 0.5409], ["Ga", 0.8318, 0.9986, 0.5416], ["Ga", 0.6666, 0.1653, 0.5397], ["Ga", 0.8352, 0.5014, 0.5399], ["Ga", 0.0012, 0.8328, 0.5409], ["Ga", 0.0014, 0.3341, 0.5414], ["N", 0.0, 0.5, 0.527], ["N", 0.1667, 0.8333, 0.527], ["N", 0.0, 0.0, 0.527], ["N", 0.1667, 0.3333, 0.527], ["N", 0.3333, 0.6667, 0.527], ["N", 0.3333, 0.1667, 0.527], ["N", 0.5, 0.5, 0.527], ["N", 0.6667, 0.8333, 0.527], ["N", 0.5, 0.0, 0.527], ["N", 0.6667, 0.3333, 0.527], ["N", 0.8333, 0.6667, 0.527], ["N", 0.8333, 0.1667, 0.527], ["Ga", 0.0, 0.5, 0.4855], ["Ga", 0.1667, 0.8333, 0.4855], ["Ga", 0.0, 0.0, 0.4855], ["Ga", 0.1667, 0.3333, 0.4855], ["Ga", 0.3333, 0.6667, 0.4855], ["Ga", 0.3333, 0.1667, 0.4855], ["Ga", 0.5, 0.5, 0.4855], ["Ga", 0.6667, 0.8333, 0.4855], ["Ga", 0.5, 0.0, 0.4855], ["Ga", 0.6667, 0.3333, 0.4855], ["Ga", 0.8333, 0.6667, 0.4855], ["Ga", 0.8333, 0.1667, 0.4855], ["N", 0.1667, 0.6667, 0.4719], ["N", 0.3333, 1.0, 0.4719], ["N", 0.1667, 0.1667, 0.4719], ["N", 0.3333, 0.5, 0.4719], ["N", 0.5, 0.8333, 0.4719], ["N", 0.5, 0.3333, 0.4719], ["N", 0.6667, 0.6667, 0.4719], ["N", 0.8333, 1.0, 0.4719], ["N", 0.6667, 0.1667, 0.4719], ["N", 0.8333, 0.5, 0.4719], ["N", 0.0, 0.8333, 0.4719], ["N", 1.0, 0.3333, 0.4719], ["Ga", 0.1667, 0.6667, 0.4303], ["Ga", 0.3333, 1.0, 0.4303], ["Ga", 0.1667, 0.1667, 0.4303], ["Ga", 0.3333, 0.5, 0.4303], ["Ga", 0.5, 0.8333, 0.4303], ["Ga", 0.5, 0.3333, 0.4303], ["Ga", 0.6667, 0.6667, 0.4303], ["Ga", 0.8333, 1.0, 0.4303], ["Ga", 0.6667, 0.1667, 0.4303], ["Ga", 0.8333, 0.5, 0.4303], ["Ga", 0.0, 0.8333, 0.4303], ["Ga", 1.0, 0.3333, 0.4303], ["N", 0.0, 0.5, 0.4167], ["N", 0.1667, 0.8333, 0.4167], ["N", 0.0, 0.0, 0.4167], ["N", 0.1667, 0.3333, 0.4167], ["N", 0.3333, 0.6667, 0.4167], ["N", 0.3333, 0.1667, 0.4167], ["N", 0.5, 0.5, 0.4167], ["N", 0.6667, 0.8333, 0.4167], ["N", 0.5, 0.0, 0.4167], ["N", 0.6667, 0.3333, 0.4167], ["N", 0.8333, 0.6667, 0.4167], ["N", 0.8333, 0.1667, 0.4167], ["Ga", 0.0, 0.5, 0.3752], ["Ga", 0.1667, 0.8333, 0.3752], ["Ga", 0.0, 0.0, 0.3752], ["Ga", 0.1667, 0.3333, 0.3752], ["Ga", 0.3333, 0.6667, 0.3752], ["Ga", 0.3333, 0.1667, 0.3752], ["Ga", 0.5, 0.5, 0.3752], ["Ga", 0.6667, 0.8333, 0.3752], ["Ga", 0.5, 0.0, 0.3752], ["Ga", 0.6667, 0.3333, 0.3752], ["Ga", 0.8333, 0.6667, 0.3752], ["Ga", 0.8333, 0.1667, 0.3752], ["N", 0.1667, 0.6667, 0.3616], ["N", 0.3333, 1.0, 0.3616], ["N", 0.1667, 0.1667, 0.3616], ["N", 0.3333, 0.5, 0.3616], ["N", 0.5, 0.8333, 0.3616], ["N", 0.5, 0.3333, 0.3616], ["N", 0.6667, 0.6667, 0.3616], ["N", 0.8333, 1.0, 0.3616], ["N", 0.6667, 0.1667, 0.3616], ["N", 0.8333, 0.5, 0.3616], ["N", 0.0, 0.8333, 0.3616], ["N", 1.0, 0.3333, 0.3616], ["H", 0.3333, 1.0, 0.3399], ["H", 0.1667, 0.1667, 0.3399], ["H", 0.3333, 0.5, 0.3399], ["H", 0.5, 0.8333, 0.3399], ["H", 0.6667, 0.6667, 0.3399], ["H", 0.6667, 0.1667, 0.3399], ["H", 0.8333, 0.5, 0.3399], ["H", 0.0, 0.8333, 0.3399], ["H", 1.0, 0.3333, 0.3399], ["Ga", 0.9943, 0.4929, 0.999], ["Ga", 0.1641, 0.8347, 0.0022], ["Ga", 0.9998, 0.0, 0.0055], ["Ga", 0.1669, 0.3381, 0.9997], ["Ga", 0.3344, 0.6683, 0.9995], ["Ga", 0.3352, 0.169, 0.0008], ["Ga", 0.4952, 0.4963, 0.0025], ["Ga", 0.6677, 0.8322, 0.9995], ["Ga", 0.4931, 0.0017, 0.9983], ["Ga", 0.6669, 0.3426, 0.9988], ["Ga", 0.8428, 0.6648, 0.9987], ["Ga", 0.8239, 0.1623, 0.9978], ["N", 0.1633, 0.6643, 0.0121], ["N", 0.3322, 0.0002, 0.0153], ["N", 0.1666, 0.1692, 0.0131], ["N", 0.3329, 0.5035, 0.0153], ["N", 0.5026, 0.8385, 0.0124], ["N", 0.4999, 0.3331, 0.0148], ["N", 0.671, 0.6659, 0.0115], ["N", 0.8325, 0.0, 0.0135], ["N", 0.661, 0.1703, 0.0118], ["N", 0.8343, 0.4993, 0.0147], ["N", 0.9975, 0.8339, 0.0152], ["N", 0.9938, 0.3254, 0.0129], ["Ga", 0.1659, 0.6654, 0.0544], ["Ga", 0.3342, 0.0004, 0.0556], ["Ga", 0.1681, 0.1685, 0.0554], ["Ga", 0.3331, 0.5007, 0.0557], ["Ga", 0.4999, 0.8345, 0.0543], ["Ga", 0.5009, 0.333, 0.0555], ["Ga", 0.6682, 0.6668, 0.0543], ["Ga", 0.8322, 0.0006, 0.0554], ["Ga", 0.6653, 0.1676, 0.0539], ["Ga", 0.8333, 0.4995, 0.0552], ["Ga", 0.9993, 0.8321, 0.0562], ["Ga", 0.9988, 0.3319, 0.0544], ["N", 0.0, 0.5, 0.0687], ["N", 0.1667, 0.8333, 0.0687], ["N", 0.0, 0.0, 0.0687], ["N", 0.1667, 0.3333, 0.0687], ["N", 0.3333, 0.6667, 0.0687], ["N", 0.3333, 0.1667, 0.0687], ["N", 0.5, 0.5, 0.0687], ["N", 0.6667, 0.8333, 0.0687], ["N", 0.5, 0.0, 0.0687], ["N", 0.6667, 0.3333, 0.0687], ["N", 0.8333, 0.6667, 0.0687], ["N", 0.8333, 0.1667, 0.0687], ["Ga", 0.0, 0.5, 0.1103], ["Ga", 0.1667, 0.8333, 0.1103], ["Ga", 0.0, 0.0, 0.1103], ["Ga", 0.1667, 0.3333, 0.1103], ["Ga", 0.3333, 0.6667, 0.1103], ["Ga", 0.3333, 0.1667, 0.1103], ["Ga", 0.5, 0.5, 0.1103], ["Ga", 0.6667, 0.8333, 0.1103], ["Ga", 0.5, 0.0, 0.1103], ["Ga", 0.6667, 0.3333, 0.1103], ["Ga", 0.8333, 0.6667, 0.1103], ["Ga", 0.8333, 0.1667, 0.1103], ["N", 0.1667, 0.6667, 0.1239], ["N", 0.3333, 1.0, 0.1239], ["N", 0.1667, 0.1667, 0.1239], ["N", 0.3333, 0.5, 0.1239], ["N", 0.5, 0.8333, 0.1239], ["N", 0.5, 0.3333, 0.1239], ["N", 0.6667, 0.6667, 0.1239], ["N", 0.8333, 1.0, 0.1239], ["N", 0.6667, 0.1667, 0.1239], ["N", 0.8333, 0.5, 0.1239], ["N", 0.0, 0.8333, 0.1239], ["N", 1.0, 0.3333, 0.1239], ["Ga", 0.1667, 0.6667, 0.1654], ["Ga", 0.3333, 1.0, 0.1654], ["Ga", 0.1667, 0.1667, 0.1654], ["Ga", 0.3333, 0.5, 0.1654], ["Ga", 0.5, 0.8333, 0.1654], ["Ga", 0.5, 0.3333, 0.1654], ["Ga", 0.6667, 0.6667, 0.1654], ["Ga", 0.8333, 1.0, 0.1654], ["Ga", 0.6667, 0.1667, 0.1654], ["Ga", 0.8333, 0.5, 0.1654], ["Ga", 0.0, 0.8333, 0.1654], ["Ga", 1.0, 0.3333, 0.1654], ["N", 0.0, 0.5, 0.179], ["N", 0.1667, 0.8333, 0.179], ["N", 0.0, 0.0, 0.179], ["N", 0.1667, 0.3333, 0.179], ["N", 0.3333, 0.6667, 0.179], ["N", 0.3333, 0.1667, 0.179], ["N", 0.5, 0.5, 0.179], ["N", 0.6667, 0.8333, 0.179], ["N", 0.5, 0.0, 0.179], ["N", 0.6667, 0.3333, 0.179], ["N", 0.8333, 0.6667, 0.179], ["N", 0.8333, 0.1667, 0.179], ["Ga", 0.0, 0.5, 0.2206], ["Ga", 0.1667, 0.8333, 0.2206], ["Ga", 0.0, 0.0, 0.2206], ["Ga", 0.1667, 0.3333, 0.2206], ["Ga", 0.3333, 0.6667, 0.2206], ["Ga", 0.3333, 0.1667, 0.2206], ["Ga", 0.5, 0.5, 0.2206], ["Ga", 0.6667, 0.8333, 0.2206], ["Ga", 0.5, 0.0, 0.2206], ["Ga", 0.6667, 0.3333, 0.2206], ["Ga", 0.8333, 0.6667, 0.2206], ["Ga", 0.8333, 0.1667, 0.2206], ["N", 0.1667, 0.6667, 0.2342], ["N", 0.3333, 1.0, 0.2342], ["N", 0.1667, 0.1667, 0.2342], ["N", 0.3333, 0.5, 0.2342], ["N", 0.5, 0.8333, 0.2342], ["N", 0.5, 0.3333, 0.2342], ["N", 0.6667, 0.6667, 0.2342], ["N", 0.8333, 1.0, 0.2342], ["N", 0.6667, 0.1667, 0.2342], ["N", 0.8333, 0.5, 0.2342], ["N", 0.0, 0.8333, 0.2342], ["N", 1.0, 0.3333, 0.2342], ["H", 0.3333, 1.0, 0.2558], ["H", 0.1667, 0.1667, 0.2558], ["H", 0.3333, 0.5, 0.2558], ["H", 0.5, 0.8333, 0.2558], ["H", 0.6667, 0.6667, 0.2558], ["H", 0.6667, 0.1667, 0.2558], ["H", 0.8333, 0.5, 0.2558], ["H", 0.0, 0.8333, 0.2558], ["H", 1.0, 0.3333, 0.2558], ["O", 0.2138, 0.8947, 0.6356], ["Ti", 0.055, 0.8747, 0.7012], ["O", 0.9016, 0.6309, 0.861], ["O", 0.4692, 0.657, 0.7859], ["O", 0.959, 0.8963, 0.8352], ["O", 0.8618, 0.7187, 0.7832], ["O", 0.1917, 0.3741, 0.9623], ["O", 0.0148, 0.5287, 0.6343], ["O", 0.9271, 0.9051, 0.6322], ["O", 0.128, 0.0558, 0.6886], ["O", 0.1356, 0.7684, 0.7015], ["O", 0.5103, 0.0986, 0.8976], ["O", 0.6586, 0.3157, 0.7976], ["B", 0.1569, 0.6949, 0.9003], ["O", 0.6605, 0.5981, 0.8203], ["Ti", 0.6584, 0.2543, 0.8824], ["O", 0.2227, 0.484, 0.8], ["O", 0.8296, 0.4182, 0.6688], ["Ti", 0.6833, 0.6801, 0.7839], ["O", 0.6037, 0.7691, 0.6353], ["O", 0.2957, 0.7787, 0.9071], ["Ti", 0.3356, 0.5152, 0.9435], ["O", 0.6805, 0.8487, 0.96], ["O", 0.3429, 0.1542, 0.9626], ["Ti", 0.444, 0.4673, 0.7442], ["Ti", 0.089, 0.2819, 0.7932], ["B", 0.3766, 0.6288, 0.6978], ["O", 0.9528, 0.4523, 0.8497], ["O", 0.5679, 0.2869, 0.6764], ["O", 0.7538, 0.1851, 0.8651], ["O", 0.3961, 0.3093, 0.8261], ["B", 0.2552, 0.0364, 0.7727], ["B", 0.4254, 0.2563, 0.8494], ["O", 0.7469, 0.0932, 0.9624], ["B", 0.99, 0.5785, 0.8614], ["O", 0.9425, 0.4304, 0.9622], ["O", 0.024, 0.2453, 0.83], ["Ti", 0.7482, 0.7285, 0.7098], ["O", 0.7102, 0.8557, 0.6955], ["B", 0.884, 0.7865, 0.6468], ["O", 0.6387, 0.6502, 0.7417], ["Ti", 0.0373, 0.8263, 0.9347], ["O", 0.354, 0.6806, 0.6349], ["B", 0.2071, 0.2038, 0.7449], ["O", 0.0344, 0.2895, 0.8902], ["O", 0.5931, 0.1968, 0.7375], ["Ti", 0.5788, 0.1625, 0.7761], ["Ti", 0.3182, 0.1685, 0.9048], ["O", 0.1723, 0.9054, 0.9661], ["Ti", 0.4859, 0.2039, 0.7099], ["O", 0.3249, 0.1598, 0.8669], ["Ti", 0.9635, 0.8997, 0.7965], ["O", 0.345, 0.1937, 0.6342], ["O", 0.6021, 0.9402, 0.9253], ["Ti", 0.5787, 0.415, 0.8122], ["O", 0.7668, 0.8064, 0.8874], ["O", 0.1267, 0.2097, 0.7235], ["O", 0.1433, 0.9419, 0.7875], ["O", 0.9237, 0.8304, 0.7276], ["B", 0.0731, 0.1339, 0.6991], ["O", 0.4423, 0.3364, 0.7219], ["O", 0.3498, 0.6658, 0.961], ["O", 0.4632, 0.6521, 0.6754], ["Ti", 0.9109, 0.7987, 0.868], ["B", 0.1594, 0.3273, 0.9027], ["O", 0.0408, 0.8675, 0.8953], ["B", 0.9714, 0.4987, 0.6613], ["O", 0.6682, 0.3396, 0.6284], ["O", 0.6836, 0.4125, 0.9615], ["O", 0.5138, 0.0569, 0.6352], ["O", 0.4933, 0.445, 0.6359], ["O", 0.0093, 0.088, 0.7844], ["Ti", 0.3554, 0.0413, 0.6524], ["O", 0.0526, 0.6579, 0.9212], ["O", 0.1217, 0.6502, 0.8734], ["Ti", 0.5806, 0.4651, 0.9359], ["O", 0.4867, 0.3265, 0.9106], ["B", 0.681, 0.9677, 0.9496], ["O", 0.5387, 0.6116, 0.9247], ["O", 0.2314, 0.0931, 0.7477], ["O", 0.2509, 0.4646, 0.9084], ["O", 0.1941, 0.2256, 0.9097], ["Ti", 0.9441, 0.2885, 0.8582], ["B", 0.1664, 0.6667, 0.6944], ["Ti", 0.6733, 0.4646, 0.6584], ["O", 0.4224, 0.984, 0.9596], ["O", 0.9106, 0.8754, 0.9419], ["O", 0.3886, 0.0736, 0.7801], ["B", 0.3058, 0.0183, 0.9545], ["O", 0.2966, 0.691, 0.6999], ["B", 0.3575, 0.329, 0.6367], ["O", 0.8112, 0.6506, 0.6347], ["Ti", 0.4388, 0.9425, 0.9199], ["O", 0.9609, 0.1324, 0.6867], ["O", 0.9423, 0.2683, 0.7771], ["Ti", 0.7047, 0.2204, 0.6538], ["Ti", 0.872, 0.5027, 0.9387], ["O", 0.2618, 0.3167, 0.7634], ["O", 0.5463, 0.4627, 0.7766], ["O", 0.9109, 0.7872, 0.6753], ["Ti", 0.8185, 0.0645, 0.7748], ["O", 0.2747, 0.9969, 0.9239], ["O", 0.5686, 0.3087, 0.8541], ["Ti", 0.7822, 0.0422, 0.6996], ["O", 0.3625, 0.0406, 0.6909], ["O", 0.4593, 0.4568, 0.9646], ["B", 0.347, 0.5739, 0.794], ["O", 0.9313, 0.6706, 0.9646], ["O", 0.6786, 0.1146, 0.6858], ["B", 0.4738, 0.7037, 0.6479], ["O", 0.7682, 0.8784, 0.7883], ["O", 0.797, 0.0522, 0.7375], ["O", 0.7809, 0.3817, 0.9082], ["O", 0.0654, 0.5439, 0.6831], ["O", 0.7604, 0.6098, 0.9242], ["O", 0.6607, 0.0633, 0.7866], ["O", 0.6795, 0.5656, 0.688], ["Ti", 0.7249, 0.7585, 0.9234], ["O", 0.2425, 0.3386, 0.6334], ["O", 0.3786, 0.5508, 0.7203], ["O", 0.8152, 0.1844, 0.6335]]}, "definitions": "The barrier for holes is the channel's valence edge less the insulator's, and that for electrons is the insulator's conduction edge less the channel's. By our own rule, the glass's valence edge passes over one filled level for every 20 anions, which in oxides usually puts it 0.2 to 0.7 eV under the highest, and with nitrogen can put it further. Its conduction edge passes over up to as many empty levels that are spread over fewer than ten atoms.", "run_times": ["r²SCAN and HSE06 on the channel's crystal (4 atoms): 11 s on 16 vCPUs (Intel Xeon).", "melt, quench and vibrations of the glass with PET-MAD, 6 runs (112 atoms): 1,179 to 2,327 s each on 4 vCPUs (AMD EPYC, Intel Xeon).", "r²SCAN relaxation of the glass in the DFT code, 6 runs (112 atoms): 218 to 705 s each on 16 vCPUs (AMD EPYC, Intel Xeon).", "levels of the glass in the DFT code, once with HSE06 and twice with dielectric-dependent PBE0, 6 runs (112 atoms): 315 to 599 s each on 16 vCPUs (AMD EPYC).", "melt and quench of the insulator on the channel with PET-MAD, 10 runs (289 atoms): 810 to 5,289 s each on 16 vCPUs (AMD EPYC, Intel Xeon).", "r²SCAN relaxation of the stack in the DFT code, 10 runs (379 atoms): 434 to 1,905 s each on 16 vCPUs (Intel Xeon)."]}